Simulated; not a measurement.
{"formula": "CdZnGe2P4", "space_group": "I-4", "property": "point defect", "of": {"defect": "Al on Ge's site", "site": ["Ge", "2d", 0, 0.5, 0.75]}, "method": {"name": "r²SCAN supercell at one k-point, searched from several starting structures in PBEsol, corrected for its size, and set against HSE06's band edges", "program": "VASP 6.6.1, with our DFT code for the band edges and the permittivity, and pydefect 0.10.1 for the correction", "known_error": "Twenty-four acceptors' levels were 0.26 eV from measured ones on average, and mostly too deep; formation energies were 0.5 eV off for Schottky and Frenkel pairs, nearly all in halides, and a like calculation of neutral oxygen vacancies was 0.8 eV off."}, "notes": ["Charges from +1 to −1 were calculated, in a supercell of 48 atoms whose images lie 10.4 Å apart. There, at one mean-value k-point, away from Γ, VASP relaxed eleven defect structures with PBEsol, and then, with r²SCAN, the best at each charge that the defect held. A relaxation stops, often at its first step in the second functional, once it is predicted to gain under 4 meV more in the first or 8 meV in the second, and that gain is counted. One that runs out of steps may have up to 50 meV left. The size correction (after Kumagai and Oba) uses a static permittivity of 12.8 to 12.9 by axis. Of two sites it is on the one that is lowest at a charge of −1, by 0.14 eV in PBEsol. Its other charges were started only there, and on another site its levels may differ.", "Only the nearest neighbours are listed, so longer bonds may be left out.", "The remaining notes are on the crystal's structure and ground state.", "The gap in r²SCAN is typically 20 to 30% too narrow, by our tests."], "caution": "Some of these results are doubtful; see the notes after them.", "values": {"host_band_gap_eV": 1.84, "stable_charges": [0, -1], "transition_levels": [{"charges": "0/-1", "above_valence_band_eV": 0.03, "below_conduction_band_eV": 1.82, "kind": "shallow acceptor"}], "formation_energy_with_fermi_level_at_valence_band_top_eV": {"0": 0.92, "-1": 0.95}, "formation_energy_with_fermi_level_in_mid_gap_eV": 0.03, "growth_for_these_energies": {"favours_the_defect": "most", "chemical_potentials_from_elements_at_0_K_eV": {"Al": -1.22, "Ge": -0.07}, "in_equilibrium_with": ["the phases into which the crystal would decompose, in its place", "solid CdGeP₂ from the Materials Project", "solid AlP from the Materials Project", "solid CdP₂ from the Materials Project", "solid Cd₃P₂ from the Materials Project"]}}, "structure": {"cell": {"a": 5.594, "c": 10.817}, "sites": [["Cd", "2a", 0, 0, 0], ["Zn", "2c", 0, 0.5, 0.25], ["Ge", "2b", 0, 0, 0.5], ["Ge", "2d", 0, 0.5, 0.75], ["P", "8g", 0.2311, 0.2379, 0.6302]], "relaxed_in": "r²SCAN", "starting_structure": "a calculated one from the Open Quantum Materials Database"}, "ground_state": {"method": "r²SCAN", "program": "our DFT code", "energy_above_hull_meV_per_atom": 12, "magnetic_order": "none"}, "notes_on_the_results": {"notes": ["Aligned by the mean electrostatic potential, HSE06's valence-band top lies 0.27 eV below r²SCAN's, and its conduction-band bottom 0.19 eV above r²SCAN's, whose gap is 1.38 eV with the supercell's settings. Unless it is said below, a deep level stays put while those edges move, so its depth changes by that edge's shift.", "The level (0/−1) is shallow: no deeper state of its hole was found by a search that began in PBEsol, and a hydrogen-like model with a calculated band mass of 0.35 free-electron masses binds it by roughly 0.029 eV.", "At a charge of −1, it has 4 P at 2.35 Å, where Ge had 4 P at 2.35 Å.", "These energies put the crystal 12 meV per atom above its competing phases of other formulas, which is within the functional's error, so it is taken as level with them, which narrows the chemical potentials' range or fixes them.", "With the Fermi level at the valence-band top, the formation energy is 1.77 eV at a charge of +1. By these runs that charge is never stable, and in a larger cell the defect may not keep it.", "With the Fermi level less than 0.89 eV below the conduction-band bottom its energy is below zero, so it would form until it had pushed the Fermi level back."]}, "run_times": {"this_property": ["Our DFT code, r²SCAN single point (8 atoms, 4×4×4 k-mesh): 5 s on 4 vCPUs (Intel Xeon 6975P-C).", "Our DFT code, HSE06 single point with band energies (8 atoms, 5×5×5 k-mesh, bands at 2 k-points): 71 s on 16 vCPUs (AMD EPYC).", "Our DFT code, r²SCAN single point with band energies (8 atoms, 128 k-points, bands at 4 k-points): 6 s on 4 vCPUs (AMD EPYC).", "Our DFT code, r²SCAN DFPT Γ-point phonons, permittivity and Born charges with their ground state (8 atoms, 128 k-points, 9×9×9 k-mesh for the density and further k-points of its own for the field's response): 1.7 min on 16 vCPUs (AMD EPYC).", "pydefect, finite-size charge corrections, 10 runs: 2 to 3 s each on 4 vCPUs (AMD EPYC), summing to 24 s.", "Its runs, timed or not, include those on the perfect crystal, and any on an element, but not those behind its hull of competing phases."]}}